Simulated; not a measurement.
{"formula": "YRh3P2", "space_group": "C2/m", "property": "electric field gradients and quadrupole couplings", "method": {"name": "r²SCAN", "program": "dft", "known_error": "In our tests on 74 crystals, 83 quadrupole couplings of various elements lay typically 10% from the measured ones, and within 25% four times in five, though small ones can be far off."}, "notes": ["The gradients are for atoms at rest. Vzz is the tensor's principal value of largest size. A site's number counts its element's sites in the structure's order."], "caution": "The crystal's structure or ground state is in some doubt; see the notes after the results.", "structure": {"cell": {"a": 15.686, "b": 3.849, "c": 9.601, "beta": 107.49}, "sites": [["Y", "2a", 0, 0, 0], ["Y", "4i", 0.1541, 0, 0.6929], ["Rh", "2d", 0, 0.5, 0.5], ["Rh", "4i", 0.0408, 0, 0.324], ["Rh", "4i", 0.2226, 0, 0.3942], ["Rh", "4i", 0.3227, 0, 0.048], ["Rh", "4i", 0.3724, 0, 0.7943], ["P", "4i", 0.1988, 0, 0.1333], ["P", "4i", 0.3626, 0, 0.5491], ["P", "4i", 0.4605, 0, 0.2214]], "relaxed_in": "r²SCAN", "starting_structure": "a calculated one from the Alexandria database"}, "values": {"sites": {"Y1": {"Vzz_1e21_V_per_m2": -8.18, "asymmetry": 0.59}, "Y2": {"Vzz_1e21_V_per_m2": -3.77, "asymmetry": 0.58}, "Rh1": {"Vzz_1e21_V_per_m2": 4.78, "asymmetry": 0.35}, "Rh2": {"Vzz_1e21_V_per_m2": -3.34, "asymmetry": 0.38}, "Rh3": {"Vzz_1e21_V_per_m2": -2.41, "asymmetry": 0.54}, "Rh4": {"Vzz_1e21_V_per_m2": -1.5, "asymmetry": 0.19}, "Rh5": {"Vzz_1e21_V_per_m2": -4.49, "asymmetry": 0.1}, "P1": {"Vzz_1e21_V_per_m2": -2.36, "asymmetry": 0.37, "Vzz_axis": "towards a neighbouring Rh"}, "P2": {"Vzz_1e21_V_per_m2": 2.38, "asymmetry": 0.19, "Vzz_axis": "along b"}, "P3": {"Vzz_1e21_V_per_m2": 2.85, "asymmetry": 0.12, "Vzz_axis": "at 88° to its shortest bond (to Rh)"}}}, "ground_state": {"method": "r²SCAN", "program": "dft", "energy_above_hull_meV_per_atom": 13, "magnetic_order": "none"}, "notes_on_the_results": {"notes": ["By Löwdin's projections, P1's p orbital along the axis of Vzz holds 1.23 electrons, and the two across it 1.20 each on average; P2's p orbital along the axis of Vzz holds 1.19 electrons, and the two across it 1.19 each on average; P3's p orbital along the axis of Vzz holds 1.21 electrons, and the two across it 1.21 each on average. These counts move charge from anions to cations, so they compare only between sites with like neighbours, and to about 0.03 electron. In our tests an imbalance of under 0.2 electron followed the gradient poorly.", "At Y1, Y2, Rh1, Rh2, Rh3, Rh4 and Rh5, a coarser mesh of k-points may change the gradient by up to a quarter, or by 0.04 × 10²¹ V/m² where it is small.", "The remaining notes are on the crystal's structure and ground state.", "The crystal lies 13 meV per atom above another structure of this formula, one built by analogy with a form of YCo₃P₂, in space group Pmmn."]}, "run_times": {"this_property": ["r²SCAN single point with electric field gradients, 2 runs (18 atoms): 28 s (375 k-points) and 42 s (768 k-points) on 16 vCPUs (AMD EPYC).", "r²SCAN single point (18 atoms, 375 k-points): 35 s on 16 vCPUs (AMD EPYC).", "Together these used 28 vCPU-minutes."]}}